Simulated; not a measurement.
{"formula": "CrRh2Te4", "space_group": "C2/m", "property": "shifts of the vibrations at Γ with pressure", "method": {"name": "harmonic modes at Γ, from force constants by displacements in r²SCAN, in cells with 2% less and more volume, with the shape and atoms relaxed, in the same magnetic order", "program": "The DFT code, with our own scripts for the modes and their slopes", "known_error": "In our only test on a metal, Sb, the slope was nearly twice the measured one, while in 14 insulators without moments, half of 62 measured slopes, all under 10 cm⁻¹ per GPa, were met within 0.4."}, "notes": ["A Grüneisen parameter is −d ln ν/d ln V, and a slope is that times the frequency over the bulk modulus, both at zero pressure and 0 K.", "In our tests, two codes' Grüneisen parameters differed by up to 0.15 for lines above 170 cm⁻¹, and mostly by up to 0.4 for those from 90 to 150, and none under 90 was compared. For a line near 90 cm⁻¹ that pressure softens fast, they were −5.9 and −4.4.", "In our tests on 20 non-magnetic metals in r²SCAN, 1.5 times the k-points along each axis changed the highest line's Grüneisen parameter by 3% or less in 18, and by 10 and 14% in the other two.", "The cell's angles change too, so the axes' changes needn't add up to the volume's.", "The k-points can move a metal's low modes far: in our tests a denser mesh raised one by half in one metal, and made a large imaginary one real in another.", "The values leave out spin–orbit coupling.", "The remaining notes are on the crystal's structure and ground state.", "A non-collinear magnetic order, of which none was calculated, may be lower.", "r²SCAN can give a metal moments that are too large, or that the real one lacks, and can choose the wrong order."], "caution": "Some of these results are doubtful; see the notes after them.", "values": {"highest_mode_slope_cm-1_per_GPa": 8.0, "highest_mode_gruneisen_parameter": 2.31, "least_gruneisen_parameter_of_modes_from_50_cm-1": -0.1, "modes": [{"frequency_cm-1": 74, "symmetry": "Ag", "allowed_in": "Raman", "gruneisen_parameter": 1.0, "slope_cm-1_per_GPa": 1.2, "kinetic_energy_and_motion": "Te 76%, Rh 24%"}, {"frequency_cm-1": 83, "symmetry": "Bg", "allowed_in": "Raman", "gruneisen_parameter": -0.1, "slope_cm-1_per_GPa": -0.1, "kinetic_energy_and_motion": "Te 67%, Rh 33%"}, {"frequency_cm-1": 93, "symmetry": "Bu", "allowed_in": "infrared", "gruneisen_parameter": 1.4, "slope_cm-1_per_GPa": 2.2, "kinetic_energy_and_motion": "Te 82%"}, {"frequency_cm-1": 95, "symmetry": "Au", "allowed_in": "infrared", "gruneisen_parameter": 0.5, "slope_cm-1_per_GPa": 0.7, "kinetic_energy_and_motion": "Te 69%, Cr 20%"}, {"frequency_cm-1": 118, "symmetry": "Ag", "allowed_in": "Raman", "gruneisen_parameter": 0.9, "slope_cm-1_per_GPa": 1.8, "kinetic_energy_and_motion": "Te 79%, Rh 21%"}, {"frequency_cm-1": 129, "symmetry": "Bg", "allowed_in": "Raman", "gruneisen_parameter": 1.3, "slope_cm-1_per_GPa": 2.8, "kinetic_energy_and_motion": "Te 99%"}, {"frequency_cm-1": 131, "symmetry": "Ag", "allowed_in": "Raman", "gruneisen_parameter": 0.6, "slope_cm-1_per_GPa": 1.3, "kinetic_energy_and_motion": "Te 90%"}, {"frequency_cm-1": 136, "symmetry": "Bu", "allowed_in": "infrared", "gruneisen_parameter": 0.8, "slope_cm-1_per_GPa": 1.8, "kinetic_energy_and_motion": "Te 73%, Cr 19%"}, {"frequency_cm-1": 143, "symmetry": "Ag", "allowed_in": "Raman", "gruneisen_parameter": 1.8, "slope_cm-1_per_GPa": 4.3, "kinetic_energy_and_motion": "Te 95%"}, {"frequency_cm-1": 150, "symmetry": "Bu", "allowed_in": "infrared", "gruneisen_parameter": 2.0, "slope_cm-1_per_GPa": 5.0, "kinetic_energy_and_motion": "Cr 57%, Rh 31%; stretches Cr–Te"}, {"frequency_cm-1": 172, "symmetry": "Bu", "allowed_in": "infrared", "gruneisen_parameter": 0.85, "slope_cm-1_per_GPa": 2.4, "kinetic_energy_and_motion": "Rh 59%, Te 41%; stretches Rh–Te"}, {"frequency_cm-1": 172, "symmetry": "Au", "allowed_in": "infrared", "gruneisen_parameter": 1.81, "slope_cm-1_per_GPa": 5.2, "kinetic_energy_and_motion": "Cr 47%, Te 32%, Rh 21%; stretches Cr–Te"}, {"frequency_cm-1": 179, "symmetry": "Ag", "allowed_in": "Raman", "gruneisen_parameter": 0.27, "slope_cm-1_per_GPa": 0.8, "kinetic_energy_and_motion": "Rh 89%; stretches Rh–Te"}, {"frequency_cm-1": 183, "symmetry": "Bg", "allowed_in": "Raman", "gruneisen_parameter": 0.94, "slope_cm-1_per_GPa": 2.9, "kinetic_energy_and_motion": "Rh 66%, Te 34%; stretches Rh–Te"}, {"frequency_cm-1": 185, "symmetry": "Ag", "allowed_in": "Raman", "gruneisen_parameter": 0.99, "slope_cm-1_per_GPa": 3.0, "kinetic_energy_and_motion": "Rh 52%, Te 48%; stretches Rh–Te"}, {"frequency_cm-1": 190, "symmetry": "Au", "allowed_in": "infrared", "gruneisen_parameter": 1.36, "slope_cm-1_per_GPa": 4.3, "kinetic_energy_and_motion": "Rh 41%, Te 33%, Cr 26%; stretches Rh–Te"}, {"frequency_cm-1": 192, "symmetry": "Bu", "allowed_in": "infrared", "gruneisen_parameter": 1.55, "slope_cm-1_per_GPa": 5.0, "kinetic_energy_and_motion": "Rh 41%, Te 41%, Cr 18%; stretches Rh–Te"}, {"frequency_cm-1": 209, "symmetry": "Bu", "allowed_in": "infrared", "gruneisen_parameter": 2.31, "slope_cm-1_per_GPa": 8.0, "kinetic_energy_and_motion": "Cr 77%, Te 18%; stretches Cr–Te"}], "bulk_modulus_GPa": 60, "percent_change_of_axes_for_1_percent_of_volume": {"a": 0.54, "b": 0.15, "c": 0.21}}, "structure": {"cell": {"a": 13.431, "b": 4.037, "c": 7.032, "beta": 120.96}, "sites": [["Cr", "2a", 0, 0, 0], ["Rh", "4i", 0.2529, 0, 0.2632], ["Te", "4i", 0.1334, 0, 0.4688], ["Te", "4i", 0.3666, 0, 0.0343]], "relaxed_in": "r²SCAN", "starting_structure": "a calculated one from the Materials Project"}, "ground_state": {"method": "r²SCAN", "program": "dft", "energy_above_hull_meV_per_atom": 12, "magnetic_order": "antiferromagnetic"}, "notes_on_the_results": {"notes": ["If it's really a metal, free electrons largely hide the infrared lines.", "A separate calculation of its harmonic spectrum, by frozen waves, found no imaginary mode at its own wavevectors."]}, "run_times": {"this_property": ["r²SCAN relaxation in a fixed cell, 7 runs (14 atoms, 288 k-points, spin-polarised): from 54 s (4 steps) to 2.2 min (5 steps) on 16 vCPUs (AMD EPYC), summing to 9.8 min.", "r²SCAN finite-difference Γ-point phonons with their ground state, 3 runs (14 atoms, 288 k-points, spin-polarised): 27 to 30 min each on 16 vCPUs (AMD EPYC), summing to 86 min.", "Together these used 26 vCPU-hours."]}}